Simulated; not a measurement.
{"formula": "Sc4Ni2CuGa", "space_group": "R-3m", "property": "orbital make-up of the electronic states", "method": {"name": "r²SCAN, with Löwdin's projections of the states", "program": "our DFT code", "known_error": "In our tests on 61 crystals, our DFT code and VASP agreed within 0.05 eV on a centre and 1 point on a share nine times in ten, but another choice of orbitals often changes a share by 10 to 60% of itself, and typically moves a centre by 0.1 eV, or by 0.3 for an early metal's d and 0.7 for a metal's p."}, "notes": ["Our DFT code projects the states on free atoms' orbitals, made orthogonal by Löwdin's method, and our own script averages over energy, so counts and shares are approximate.", "A shell's centre is the mean energy of the middle 80% of its filled states, over all its element's atoms, and its marks are the means around their 10% and 90% points. Its count includes its share of the bonds, so a formally empty shell has one too.", "Energies are from the Fermi level, and states are counted down to −12 eV, or −17 for Sc 3d, Ga 4s and Ga 4p. A shell may have gaps between its marks, so its centre is a mean and needn't be a level. Weight in a distant band can pull a mark far out, and the centre too.", "Densities of states are of both spins, and are converged to about 5%, except beside narrow peaks and in dips. Those at the Fermi level are averaged over about 0.1 eV, so beside a steep edge they take in its tail.", "The rest of the states lies in shells that aren't named, such as most elements' outer s, or in no orbital, as between the atoms. Most metals' empty p shells aren't projected on, so their neighbours' counts and shares take in part of that weight.", "The d shell of Sc is wide enough to take in part of the neighbours' states, so its weight in the filled states and at the Fermi level can be too high."], "structure": {"cell": {"a": 4.549, "c": 22.366}, "sites": [["Sc", "6c", 0, 0, 0.122], ["Sc", "6c", 0, 0, 0.3727], ["Ni", "6c", 0, 0, 0.2466], ["Cu", "3a", 0, 0, 0], ["Ga", "3b", 0, 0, 0.5]], "relaxed_in": "r²SCAN", "starting_structure": "a calculated one from the Alexandria database"}, "values": {"filled_shells": {"Sc 3d": {"electrons_per_atom": 1.9, "centre_eV": -2.04, "lower_mark_eV": -4.2, "upper_mark_eV": -0.4}, "Ni 3d": {"electrons_per_atom": 8.9, "centre_eV": -1.98, "lower_mark_eV": -2.6, "upper_mark_eV": -1.2}, "Cu 3d": {"electrons_per_atom": 9.7, "centre_eV": -3.54, "lower_mark_eV": -3.8, "upper_mark_eV": -2.8}, "Ga 4s": {"electrons_per_atom": 1.3, "centre_eV": -6.8, "lower_mark_eV": -7.9, "upper_mark_eV": -3.4}, "Ga 4p": {"electrons_per_atom": 2.8, "centre_eV": -2.43, "lower_mark_eV": -4.5, "upper_mark_eV": -0.6}}, "states_at_the_fermi_level_per_eV_per_atom": 0.58, "mean_states_per_eV_per_atom_in_ranges_from_the_fermi_level": {"−1.5 to 0 eV": 0.65, "−0.3 to 0 eV": 0.48, "0 to 0.3 eV": 0.65, "0 to 1.5 eV": 0.87}, "shares_at_the_fermi_level_percent": {"Sc 3d": 52, "Ni 3d": 19, "Ga 4p": 6, "Cu 3d": 2, "Ga 4s": 1, "the rest": 21}, "states_at_the_fermi_level_per_eV_per_atom_of_its_element": {"Sc 3d": 0.61, "Ni 3d": 0.43, "Cu 3d": 0.08, "Ga 4s": 0.032, "Ga 4p": 0.27}}, "ground_state": {"method": "r²SCAN", "program": "our DFT code", "energy_above_hull_meV_per_atom": 23, "magnetic_order": "none"}, "notes_on_the_results": {"notes": ["Within 1.5 eV of the Fermi level the density of states, per eV and atom and averaged over about 0.1 eV, is highest (1.85) at +0.80 eV. It stays above half of that from +0.58 to +0.97 eV. Within 1.5 eV of the Fermi level it is lowest (0.18) at +1.10 eV."]}, "run_times": {"this_property": ["Our DFT code, r²SCAN single point with density of states (8 atoms, 9×9×9 k-mesh, 17×17×17 k-mesh for the density of states): 29 s on 16 vCPUs (AMD EPYC)."]}}